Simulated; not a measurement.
{"formula": "MgHgCd2Se4", "space_group": "I-42m", "property": "quasiparticle band gap", "method": {"name": "G₀W₀ from r²SCAN, without phonons or spin–orbit coupling, but for the values that name the coupling", "program": "dft", "known_error": "In our tests on 16 semiconductors with heavy atoms, none an oxide, G₀W₀ from r²SCAN missed the measured band gap by 0.2 eV on average without spin–orbit coupling, and by 0.13 with it."}, "notes": ["For the gap with spin–orbit coupling, each band edge is moved as the coupling moves it in r²SCAN.", "The DFT code gives the quasiparticle levels, and our own scripts extrapolate them in plane waves and k-points and interpolate them onto a denser mesh of k-points."], "values": {"band_gap_eV": 1.87, "gap_type": "direct", "valence_top_at": "Γ", "conduction_bottom_at": "Γ", "least_direct_gap_eV": 1.87, "numerical_error_eV": 0.06, "quasiparticle_weight_at_valence_top": 0.76, "quasiparticle_weight_at_conduction_bottom": 0.8, "gap_between_the_same_states_in_r²SCAN_eV": 1.16, "gap_between_the_same_states_with_bare_exchange_eV": 6.7, "band_gap_with_spin_orbit_eV": 1.77, "least_direct_gap_with_spin_orbit_eV": 1.77}, "structure": {"cell": {"a": 6.058, "c": 12.167}, "sites": [["Mg", "2a", 0, 0, 0], ["Hg", "2b", 0, 0, 0.5], ["Cd", "4d", 0, 0.5, 0.25], ["Se", "8i", 0.2424, 0.2424, 0.1233]], "relaxed_in": "r²SCAN+rVV10", "starting_structure": "a calculated one from the Alexandria database"}, "ground_state": {"method": "r²SCAN+rVV10", "program": "dft", "energy_above_hull_meV_per_atom": 18, "band_gap_eV": 1.11, "band_gap_with_spin_orbit_eV": 1.01, "magnetic_order": "none"}, "notes_on_the_results": {"notes": ["G₀W₀ starts from r²SCAN without rVV10, whose gap on this structure is 1.16 eV.", "On 75 k-points, with the screening and the empty bands cut off at 100 eV, G₀W₀'s gap is an unconverged 1.72 eV. Extrapolating the mesh, from 32 and 75 points, changes that by +0.04 eV. Extrapolating the basis, by runs with harder PAW files and cutoffs of up to 260 eV on a coarser mesh, and by a remainder that is fitted to higher cutoffs in small cells, changes it by +0.11 eV. The numerical error is about ±0.06 eV, mostly from the basis."]}, "run_times": {"this_property": ["G₀W₀@r²SCAN quasiparticle energies with their ground state, 4 runs (8 atoms): from 10 s (4 k-points, 574 bands, 100 eV screening cutoff) to 48 s (32 k-points, 574 bands, 100 eV screening cutoff) on 4 vCPUs (AMD EPYC), summing to 1.8 min.", "G₀W₀@r²SCAN quasiparticle energies with their ground state, 2 runs (8 atoms): 26 s (75 k-points, 574 bands, 100 eV screening cutoff) and 27 s (4 k-points, 2,192 bands, 260 eV screening cutoff) on 16 vCPUs (AMD EPYC).", "r²SCAN+rVV10 single point with band energies (8 atoms, 75 k-points, bands at 16 k-points): 11 s on 4 vCPUs (AMD EPYC).", "r²SCAN single point, 2 runs (8 atoms): 9 s (75 k-points) and 14 s (200 k-points) on 4 vCPUs (AMD EPYC).", "r²SCAN single point with band energies, 2 runs (8 atoms, 75 k-points): 12 s (bands at 3 k-points) and 16 s (bands at 49 k-points) on 4 vCPUs (AMD EPYC).", "r²SCAN+SOC single point with band energies (8 atoms, 75 k-points, with a search for the band edges over many further k-points): 14 s on 16 vCPUs (AMD EPYC).", "Together these used 29 vCPU-minutes."]}}